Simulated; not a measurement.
{"formula": "Mn4Ta2O9", "space_group": "P-3c1", "property": "lattice thermal conductivity", "of": {"temperature_K": 300}, "method": {"name": "the phonons' Boltzmann equation with three-phonon, four-phonon and isotope scattering but none by spins, and wave-like tunnelling between branches, on forces from r²SCAN+U", "program": "The DFT code, phono3py 4.13 and FourPhonon 1.3, with our own scripts for the force constants", "known_error": "In our test of r²SCAN near 300 K on 44 crystals that are bonded in three dimensions, it lay typically 13% above single crystals' measured values and 50% above polycrystals', and one in ten was off by a factor of 2. None of those was a metal or a magnet, or held hydrogen."}, "notes": ["The crystal is taken as perfectly ordered, and any mixing of its elements on one kind of site, as in a solid solution, would usually lower the conductivity, and greatly if their masses differ widely.", "The conductivity is a mean over directions, for the perfect lattice as it is at 0 K, whether or not that survives to this temperature.", "The force constants were fitted to the forces in 48 randomly displaced supercells, with Born charges found by perturbation theory with PBEsol+U, on the crystal as relaxed in that, with a U of 3.9 eV on Mn.", "The forces are those of the antiferromagnetic state that was calculated, at 0 K. Heat that the spins carry is left out, and so is their scattering of phonons. That scattering would lower the lattice's part, above all where the spins are disordered. In our test at 300 K, MnF₂, MnO and MnTe, and NiO and Fe₂O₃ with a U, came out at 0.7 to 1.4 times their measured conductivities, but Cr₂O₃ at 3.4 times.", "The strongest bonds set the cubic forces' share, which says little of a loosely held atom.", "The carriers' medians are weighted by the heat that each mode carries, and that of the free path needn't be the product of the other two. These medians follow whichever modes still carry the heat, so more scattering can raise them.", "Branches are counted from the lowest at each wavevector.", "The phonons' mesh has 147 wavevectors, and a listed mode's share of the heat is that of all its equivalent wavevectors together. The modes nearest Γ also stand for the longer waves that the mesh misses, so their shares, and those of the lowest frequencies, depend on the mesh.", "Tunnelling between branches is in the conductivity, and is left out of the shares of the heat and of the medians.", "The grains' walls are taken to scatter every phonon. The values by axis within one grain have the bulk crystal's tunnelling.", "An element's sites are numbered in the order in which the structure lists them.", "The heat capacity and the diffusivity too are the vibrations' alone.", "Wavevectors q are in the reciprocal axes of the conventional cell.", "The values leave out spin–orbit coupling.", "The remaining notes are on the crystal's structure and ground state.", "In our tests on oxides of divalent Mn or Ni, the gap in r²SCAN with a U was mostly too narrow, by up to 1.8 eV.", "r²SCAN+U can choose the wrong magnetic order, or give one to a crystal that really has none."], "values": {"conductivity_W_per_m_K": 4.1, "conductivity_by_axis_W_per_m_K": {"a": 3.8, "b": 3.8, "c": 4.8}, "isotopically_pure_conductivity_W_per_m_K": 4.2, "conductivity_in_100_nm_grains_W_per_m_K": 3.0, "conductivity_by_axis_within_one_100_nm_grain_W_per_m_K": {"a": 2.9, "b": 2.9, "c": 3.1}, "frequency_below_which_heat_is_carried_in_100_nm_grains_cm-1": {"50%": 68, "90%": 185}, "percent_of_heat_by_the_lowest_three_branches_in_100_nm_grains": 45, "lattice_thermal_diffusivity_mm2_per_s": 1.5, "isochoric_heat_capacity_MJ_per_m3_K": 2.8, "heat_carriers": {"median_free_path_nm": 33, "median_speed_km_per_s": 2.8, "median_lifetime_ps": 9.6, "percent_of_heat_capacity_that_carries_half_the_heat": 0.59}, "frequency_below_which_heat_is_carried_cm-1": {"50%": 56, "90%": 152}, "percent_of_heat_by_frequency_cm-1": {"0 to 50": 41, "50 to 75": 33, "75 to 100": 9, "100 to 125": 4, "125 to 150": 2, "150 to 175": 2, "175 to 200": 2, "200 to 225": 1, "225 to 250": 0, "over 250": 5}, "percent_of_heat_by_branch": {"1": 15, "2": 28, "3": 6, "4": 11, "5": 17, "6": 1, "7 to 90": 22}, "modes_that_carry_the_most_heat": [{"branch": 5, "at": "q = (0, 0, 1/3)", "equivalent_wavevectors": 2, "frequency_cm-1": 45, "speed_km_per_s": 5.7, "lifetime_ps": 40, "percent_of_heat": 9.1}, {"branch": 2, "at": "q = (1/7, 0, 0)", "equivalent_wavevectors": 6, "frequency_cm-1": 30, "speed_km_per_s": 2.9, "lifetime_ps": 32, "percent_of_heat": 6.9}, {"branch": 2, "at": "q = (0, 1/7, 1/3)", "equivalent_wavevectors": 6, "frequency_cm-1": 41, "speed_km_per_s": 2.9, "lifetime_ps": 36, "percent_of_heat": 6.7}, {"branch": 2, "at": "q = (1/7, 0, 1/3)", "equivalent_wavevectors": 6, "frequency_cm-1": 39, "speed_km_per_s": 3.0, "lifetime_ps": 26, "percent_of_heat": 5.2}, {"branch": 4, "at": "q = (1/7, 0, 0)", "equivalent_wavevectors": 6, "frequency_cm-1": 62, "speed_km_per_s": 4.9, "lifetime_ps": 7.3, "percent_of_heat": 4.5}, {"branch": 1, "at": "q = (0, 1/7, 1/3)", "equivalent_wavevectors": 6, "frequency_cm-1": 39, "speed_km_per_s": 2.9, "lifetime_ps": 23, "percent_of_heat": 4.1}, {"branch": 5, "at": "q = (1/7, 0, 1/3)", "equivalent_wavevectors": 6, "frequency_cm-1": 73, "speed_km_per_s": 4.8, "lifetime_ps": 7.5, "percent_of_heat": 3.7}, {"branch": 1, "at": "q = (1/7, 0, 0)", "equivalent_wavevectors": 6, "frequency_cm-1": 27, "speed_km_per_s": 2.6, "lifetime_ps": 18, "percent_of_heat": 3.1}], "heat_capacity_weighted_anharmonic_linewidth_percent_of_frequency": 3.1, "cubic_forces_at_classical_thermal_displacements_percent_of_harmonic": 17, "four_phonon_percent_of_heat_carrying_phonons_scattering": 7, "tunnelling_percent_of_conductivity": 13}, "structure": {"cell": {"a": 5.324, "c": 14.351}, "sites": [["Mn", "4d", "1/3", "2/3", 0.0185], ["Mn", "4d", "1/3", "2/3", 0.3036], ["Ta", "4c", 0, 0, 0.1432], ["O", "6f", 0.2769, 0, 0.25], ["O", "12g", 0.0274, 0.3353, 0.9139]], "relaxed_in": "r²SCAN+U (U = 1.7 eV on Mn)", "starting_structure": "a calculated one from the Materials Project"}, "ground_state": {"method": "r²SCAN+U", "program": "dft", "energy_above_hull_meV_per_atom": 0, "magnetic_order": "antiferromagnetic"}, "notes_on_the_results": {"notes": ["The conductivity would be 7% higher without four-phonon scattering, and unchanged in the relaxation-time approximation.", "Our own correction for the longest sound waves, which phono3py's mesh samples poorly, gives 17% of the conductivity.", "Tunnelling isn't calculated again for the mean values without four-phonon scattering, with one isotope of each element and in grains, but is held at 0.54 W/(m K).", "By the fitted force constants, the lowest optical mode at Γ is 61 cm⁻¹, moving the atoms mostly perpendicular to c, with 54% of its kinetic energy on Ta, 27% on Mn (25% on Mn2) and 19% on O; and the lowest mode of the waves that double the cell, at A, is 30 cm⁻¹, moving the atoms mostly perpendicular to c, with 50% of its kinetic energy on Ta, 30% on Mn (15% on Mn1 and 15% on Mn2) and 19% on O (13% on O2). Under 40 cm⁻¹ the fit can be off by tens of cm⁻¹, and can hide a weak instability.", "A separate calculation of its harmonic spectrum, by frozen waves, found no imaginary mode at its own wavevectors."]}, "run_times": {"this_property": ["Drawing of randomly displaced supercells: 2 s on 4 vCPUs (Intel Xeon).", "r²SCAN+U single point, 31 runs (spin-polarised): from 13 s (90 atoms, 3 k-points) to 2.1 min (150 atoms, 3 k-points) on 16 vCPUs, summing to 22 min.", "r²SCAN+U single point, 6 runs (spin-polarised): from 4 s (150 atoms, 2 k-points) to 5 s (150 atoms, 2×2×2 k-mesh) on one H100 GPU, summing to 26 s.", "r²SCAN+U single point, 15 runs (spin-polarised): from 40 s (90 atoms, 3 k-points) to 5.5 min (150 atoms, 3 k-points) on 4 vCPUs, summing to 31 min.", "PBEsol+U single point, 2 runs (30 atoms, spin-polarised): 19 s (36 k-points) and 57 s (144 k-points) on 4 vCPUs.", "PBEsol+U relaxation (30 atoms, 36 k-points, spin-polarised, 5 steps): 48 s on 4 vCPUs (Intel Xeon 6975P-C).", "PBEsol+U single point with band energies, 2 runs (30 atoms, 144 k-points, spin-polarised): 28 s (bands at 48 k-points) and 51 s (bands at 4 k-points) on 16 vCPUs.", "PBEsol+U DFPT permittivity and Born charges with their ground state (30 atoms, 36 k-points, 36-point k-mesh for the field's response in a reduced basis, spin-polarised): 2.6 min on one H100 GPU.", "phono3py and FourPhonon, phonon Boltzmann transport with three-phonon scattering and randomly sampled four-phonon processes, after a fit of force constants to given forces (30 atoms, 147 three-phonon q-points): 4.8 min on 16 vCPUs (AMD EPYC).", "Together these used 9.8 vCPU-hours and 3.1 min of an H100."]}}